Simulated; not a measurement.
{"formula": "Ta2Co2Pd", "space_group": "P4/mbm", "property": "magnetocrystalline anisotropy and orbital moments", "method": {"name": "r²SCAN with spin–orbit coupling, in the projected form, by second variation, summed by tetrahedra, without the spins' canting", "program": "dft", "known_error": "On 20 ferromagnetic metals in our tests, given their measured structures and orders, it had the measured easy direction for 16 and the anisotropy constant within a factor of two for 10, but another order can reverse its sign. r²SCAN has no unique form for spins that can tilt. On 60 random magnets with small cells, in the DFT code but with smearing, older PAW data and coarser k-meshes, the spin–orbit part in its multicollinear form, which we trust less, differed from the projected form's by a median of 21%, and had the other sign for 6."}, "notes": ["With so heavy an element, second variation can be a third off a self-consistent result.", "The anisotropy is for 0 K, and includes the dipolar energy. We haven't tested the orbital moments against measurements.", "The remaining notes are on the crystal's structure and ground state.", "r²SCAN puts the magnetic metals Cr, Fe and Co too low in energy beside many of their compounds, so one that has been made can seem unstable, most of all where that element is among its competing phases.", "r²SCAN can give a metal moments that are too large, or that the real one lacks, and can choose the wrong order."], "structure": {"cell": {"a": 6.896, "c": 2.976}, "sites": [["Ta", "4g", 0.169, 0.669, 0], ["Co", "4h", 0.3698, 0.8698, 0.5], ["Pd", "2b", 0, 0, 0.5]], "relaxed_in": "r²SCAN", "starting_structure": "a calculated one from the Alexandria database"}, "values": {"anisotropy_constant_MJ_per_m3": -0.23, "anisotropy_energy_meV_per_magnetic_atom": -0.05, "easy_plane_at_right_angles_to": "c", "direction_is_clear_of_the_k_point_error": true, "orbital_moments_μB": {"spins along c": {"Co": 0.034}, "spins along a": {"Co": 0.033}}}, "ground_state": {"method": "r²SCAN", "program": "dft", "energy_above_hull_meV_per_atom": 57, "magnetic_order": "antiferromagnetic"}, "notes_on_the_results": {"notes": ["In the calculated order, spins are parallel out to 2.98 Å, and opposed in all of the Co–Co pairs at 3.82 Å and in none at 3.91 Å. The real crystal's pattern can be another.", "Spin–orbit coupling is added to the collinear state by second variation. In r²SCAN the spin moments within atomic spheres are Co ±0.63 μB.", "The spins lie in the plane at right angles to c. Along c they cost 0.050 meV per magnetic atom more, so K = −0.228 MJ/m³, to within about 0.039 from the k-points and how they are summed.", "In meV per magnetic atom, the energy along a less that along c is made of −0.058 from spin–orbit coupling in second variation with smearing, +0.006 from removing the smearing and +0.002 from the dipolar fields between the atoms (without a sample's shape). Half the change in each element's spin–orbit energy is Ta −0.060, Co −0.020, Pd +0.025. That splits what two elements cause together equally between them, and would add up to the first part if second order were exact.", "Orbital moments are means over a site's atoms, projected on orthogonalised (Löwdin) atomic orbitals, in second variation, and positive where parallel to the atom's spin.", "The dipolar part is summed over the spin density of the run without spin–orbit coupling. It leaves out each atom's field on itself, taking an atom to be all the points that lie nearest to it.", "In its projected form, r²SCAN sees the spin density only along the direction that is being tested, so a tilt of the spins away from that direction has no exchange field. Symmetry lets the spins cant when they lie along some of these directions. The projected form leaves out the energy of that canting, which can exceed the whole anisotropy, and reverse its sign.", "The finest k-mesh has 6,912 points. The directions' energies are summed on it by tetrahedra, which have no smearing but converge more slowly with the k-mesh. The density, the spin and orbital moments and the elements' shares have a Gaussian smearing of 0.1 eV. The PAW data and the cutoff, of 561 eV, are the defaults of the DFT code."]}, "run_times": {"this_property": ["r²SCAN single point (10 atoms, 256 k-points, spin-polarised): 86 s on 8 vCPUs (Intel Xeon).", "NumPy and SciPy, dipolar sum over the spin density: 6 s on 8 vCPUs (Intel Xeon).", "r²SCAN single point with force-theorem magnetic anisotropy, continued from the converged state, 2 runs (10 atoms, 256 k-points, spin-polarised): 6.3 min (2,048-point k-mesh for the non-self-consistent bands) and 11 min (6,912-point k-mesh for the non-self-consistent bands) on 8 vCPUs (Intel Xeon).", "Together these used 2.5 vCPU-hours."]}}